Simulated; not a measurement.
{"formula": "Sc2Rh", "space_group": "Fd-3m", "property": "relaxed structure and formation energy", "method": {"name": "r²SCAN", "program": "dft", "known_error": "On alloys and other crystals with few anions or none in our tests, it missed measured formation enthalpies by 0.05 eV per atom and volumes by 1.5% on average. Its competing phases and elements may have used any of our builds. Put on one zero, their energies agreed within 0.13 meV per atom in nine of ten, but about one magnetic run in fifty ended in another state."}, "notes": ["A learned potential took the relaxation's first steps, and DFT finished it. No distortion of lower symmetry was looked for, except any that an order of spins or orbitals brings, so the crystal may be unstable against one.", "The hull is built from a list of measured and predicted phases of these elements, in the same method. Most of those were relaxed by a learned potential and then loosely by DFT, which in a few left the potential's cell as it was.", "In our tests the cohesive energies of 22 transition metals missed by 0.4 eV per atom on average, and a compound carries its elements' errors in proportion.", "The states at the Fermi level are averaged over about 0.1 eV.", "A label such as Sc1 counts that element's sites, in the structure's order.", "The formation energy is relative to hcp Sc (ferromagnetic in r²SCAN, unlike the real metal; the moments lower that metal by about 40 meV per Sc atom) and fcc Rh."], "values": {"formation_energy_eV_per_atom": -0.708, "energy_above_hull_meV_per_atom": 28, "cohesive_energy_eV_per_atom": 5.21, "band_gap_eV": 0.0, "states_at_fermi_level_per_eV_per_atom": 1.02, "unenhanced_sommerfeld_coefficient_mJ_per_K2_per_mol_of_atoms": 2.39, "density_g_per_cm3": 5.54, "volume_Å3_per_atom": 19.28, "magnetic_order": "none", "dimensions_of_bonding": 3, "is_polar": false, "nearest_neighbours_Å": {"Sc–Rh": 2.71}, "neighbours": {"Sc1": "6 Rh at 2.71 Å and 6 Sc at 3.18 Å [icosahedron]", "Sc2": "4 Rh (2 at 2.79 and 2 at 3.16 Å, the nearest two 167° apart) and 10 Sc (2 at 3.18, 4 at 3.23 and 4 at 3.26 Å)", "Rh": "9 Sc (3 at 2.71, 3 at 2.79 and 3 at 3.16 Å) and 3 Rh at 3.14 Å [icosahedron]"}, "lowest_mixture_of_other_formulas": [{"formula": "Sc11Rh4", "space_group": "Fm-3m", "share_of_atoms": 0.714, "formation_energy_eV_per_atom": -0.601, "structure_is_by_analogy": true}, {"formula": "ScRh", "space_group": "Pm-3m", "share_of_atoms": 0.286, "formation_energy_eV_per_atom": -1.075, "structure_is_from": "the Materials Project"}], "energy_above_that_mixture_meV_per_atom": 28}, "structure": {"origin_choice": 2, "cell": {"a": 12.278}, "sites": [["Sc", "16c", 0, 0, 0], ["Sc", "48f", 0.4389, 0.125, 0.125], ["Rh", "32e", 0.2153, 0.2153, 0.2153]], "relaxed_in": "r²SCAN", "before_relaxation": {"source": "a calculated one from the Alexandria database", "space_group": "Fd-3m", "origin_choice": 2, "cell": {"a": 12.316}, "sites": [["Sc", "16c", 0, 0, 0], ["Sc", "48f", 0.4394, 0.125, 0.125], ["Rh", "32e", 0.2159, 0.2159, 0.2159]]}}, "notes_on_the_results": {"notes": ["Another structure of this formula, one built by analogy in space group I4/mcm, lies 1 meV per atom above the crystal, which counts as a tie, and its volume is about 4% larger.", "The relaxed crystal is itself among the listed phases, one built by analogy with a form of Sc₂Ir.", "No lower state came from starting with parallel or opposed spins."]}, "run_times": {"relaxation_and_ground_state": ["The learned potential PET-MAD, first guess at the structure, which DFT may not use (24 atoms): 13 s on 4 vCPUs (AMD EPYC).", "r²SCAN single point, 10 runs (24 atoms): from 11 s (4×4×4 k-mesh, light settings) to 40 s (6×6×6 k-mesh) on 4 vCPUs (Intel Xeon), summing to 5.3 min.", "r²SCAN single point, 10 runs (spin-polarised, light settings): from 18 s (24 atoms, 4×4×4 k-mesh) to 59 s (48 atoms, 32 k-points) on 16 vCPUs (Intel Xeon), summing to 6.2 min.", "r²SCAN relaxation (24 atoms, 5×5×5 k-mesh, 4 steps): 13 s on 16 vCPUs (Intel Xeon).", "r²SCAN single point with band energies (24 atoms, 5×5×5 k-mesh, bands at 29 k-points): 20 s on 16 vCPUs (Intel Xeon).", "Together these used 2.2 vCPU-hours."]}}